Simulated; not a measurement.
{"formula": "Pd(SO4)2·2H2O", "space_group": "P2_1/c", "property": "spin–orbit splittings at the band edges", "method": {"name": "r²SCAN with spin–orbit coupling", "program": "dft", "known_error": "In our tests on 11 semiconductors with no atom heavier than tellurium, r²SCAN's split-off energies were typically 5% under the measured ones (in Carrier and Wei, arXiv:cond-mat/0403409), while its gaps are usually too narrow, and its spin splittings have had only one test against measurement (Sakano et al., arXiv:1205.3005)."}, "notes": ["The bands, and so the gap, were made self-consistent with spin–orbit coupling, with no atom moved.", "The crystal has an inversion, which with time reversal keeps every level twofold, so no band's spins are split.", "Coordinates of k are in the reciprocal axes of the conventional cell.", "The remaining notes are on the crystal's structure and ground state.", "In our tests on compounds of Rh, Ir, Pd, Pt or Au with oxygen or a halogen, the gap in r²SCAN+rVV10 was typically 30 to 50% narrower than HSE06's, which may itself be too wide."], "values": {"r²SCAN_gap_without_the_coupling_eV": 1.92, "r²SCAN_gap_with_the_coupling_eV": 1.93, "valence_top_at": "near k = (0.21, 0, −0.13)", "conduction_bottom_at": "near k = (0.48, 0, −0.46)", "valence_spin_splitting_meV": 0, "valence_spin_splitting_coefficient_α_eV_Å": 0, "conduction_spin_splitting_meV": 0, "conduction_spin_splitting_coefficient_α_eV_Å": 0}, "structure": {"cell": {"a": 6.898, "b": 5.488, "c": 9.236, "beta": 107.32}, "sites": [["Pd", "2a", 0, 0, 0], ["H", "4e", 0.2413, 0.1597, 0.463], ["H", "4e", 0.3647, 0.1484, 0.0896], ["S", "4e", 0.2515, 0.726, 0.2932], ["O", "4e", 0.0524, 0.6368, 0.3145], ["O", "4e", 0.1895, 0.7539, 0.62], ["O", "4e", 0.2308, 0.2327, 0.0477], ["O", "4e", 0.315, 0.541, 0.8632], ["O", "4e", 0.4061, 0.5386, 0.3346]], "relaxed_in": "r²SCAN+rVV10", "starting_structure": "a guess, made by putting other elements into another crystal's structure, and relaxing or resizing it with learned potentials"}, "ground_state": {"method": "r²SCAN+rVV10", "program": "dft", "energy_above_hull_meV_per_atom": 0, "magnetic_order": "none"}, "notes_on_the_results": {"notes": ["Without the coupling, neither edge is a threefold level that lies clear of the other bands, so no split-off energy is given."]}, "run_times": {"this_property": ["r²SCAN single point (34 atoms, 36 k-points): 34 s on 4 vCPUs (Intel Xeon).", "r²SCAN single point (34 atoms, 120 k-points): 14 s on 16 vCPUs (Intel Xeon).", "r²SCAN single point with band energies, 3 runs (34 atoms, 36 k-points): from 9 s (bands at 22 k-points) to 23 s (bands at 75 k-points) on 16 vCPUs (Intel Xeon), summing to 42 s.", "r²SCAN+SOC single point with band energies (34 atoms, 36 k-points, with a search for the band edges over many further k-points): 32 s on 16 vCPUs (Intel Xeon).", "Together these used 26 vCPU-minutes."]}}